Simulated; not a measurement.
{"material": "TiSi on BeTe(110)", "family": "semiconductors under one contact", "design": {"semiconductor": "BeTe", "face": "(110)", "contact": "TiSi"}, "name": "TiSi on BeTe(110)", "semiconductor": "BeTe", "semiconductor_face": "(110)", "contact": "TiSi", "contact_structure": "FeB type", "contact_space_group": "Pnma", "spin": "none, so any magnetic order is left out", "terminating_element": null, "segregated_element": null, "method": "Periodic cells of alternating semiconductor and contact, each with two interfaces and its own orientation of the contact, which takes the strain. The learned potential PET-MAD chose each cell's endings and arrangement. Our DFT code then relaxed all but the semiconductor's middle in r²SCAN (PAW, 480 eV). A barrier joins r²SCAN's Fermi level to the bulk's HSE06 band edges through the electrostatic potential in that middle, with spin–orbit coupling in the valence edge. It and the interface energy are means of the cell's two interfaces. The interface energy is against the bulk semiconductor and the strained contact, whose strain energy is the learned potential's, at the chemical potentials given, which are in the middle of any range that is left free, and against the pure element for any added atoms. That with no reservoir has each cell at the potentials that favour it least, of those that the two crystals allow. A relaxation has settled once its forces are under 0.12 eV/Å and the next step promises under 0.03 eV, or once they are under 0.35 eV/Å and two steps have gained under 0.03 eV.", "check_against_measurements": {"summary": "The calculated electron barriers were compared with 84 published values, for cleanly laid metals and a few silicides on 16 semiconductors, and their difference between two semiconductors under one contact was 0.42 eV off (root mean square), or 0.38 eV without two partly finished cases. Diamond, SiC, GaN and ZnO were then set aside, as their barriers had been 0.6 to 1.2 eV off in separate checks of changing the contact, and on the other eleven it was 0.30 eV off, against 0.58 eV for predicting none, with barriers that were 0.16 eV too low on average, and nearly 0.4 eV on ZnS, ZnTe and CdTe. The difference between two contacts on one III–V crystal was worse than predicting none, and so was that between two nitrides or other such compounds on Si or Ge. On Ge, counting a later comparison, six of the seven contacts that were calculated under 0.35 eV measure 0.49 to 0.60. The ordered alloys, InAs, GaSb, AlSb, AlP, BP, BAs, BeTe, CdSe, the polar faces of CdS, compound contacts on any of these but Si and Ge, hole barriers, interface energies and the effect of changing the face are unchecked.", "properties": {"electron barrier": {"bar": "missed, with an error in a change of 0.42 eV, against a bar of 0.40 and 1.50 for predicting no change, once two partly finished cases are counted", "least_change_taken_as_resolved": "0.45 eV"}}, "failed": {"a barrier's change between two contacts on one III–V crystal": "an error in a change of 0.22 eV, against a bar of 0.40 and 0.17 for predicting no change", "a barrier's change between two nitrides or other such compounds on Si or Ge": "an error in a change of 0.36 eV, against a bar of 0.40 and 0.26 for predicting no change"}}, "notes": ["with one cell, the barrier is that of the arrangement found, and another search could give a different one", "every interface is clean and at 0 K; the search lets the outer 3 to 4 Å of each crystal mix, which for a reactive metal can take up most or all of the contact, as that may be only 11 Å thick", "the search is short and can miss the lowest arrangement, and the barriers have no image lowering or band bending", "the k-mesh is shifted to leave out the zone's centre, so states at a band's very edge aren't sampled; a negative barrier means that the Fermi level lies in the band, and its size is rough", "VASP supplied the band edges' small steps from the k-mesh to the true extrema, and the spin–orbit shift"], "caution": "Some of these results are doubtful; see the notes after them.", "electron_barrier_eV": 1.42, "hole_barrier_eV": 0.99, "hse06_band_gap_eV": 2.41, "interface_energy_J_per_m2": 0.95, "interface_energy_with_no_reservoir_J_per_m2": 2.09, "values_are": "means over the cells", "cells_without_a_result": 0, "barrier_standard_error_eV": 0.17, "barrier_standard_error_is": "from the difference between a cell's two interfaces", "chemical_potentials_against_the_elements_eV": {"Be": -0.47, "Te": -0.47, "Ti": -0.8, "Si": -0.8}, "cells": [{"contact_face": "(100)", "contact_strains_percent": [-1.8, -4.6], "area_angstrom2": 68.0, "formula": "Be38Si32Te45Ti40", "electron_barrier_eV": 1.42, "hole_barrier_eV": 0.99, "interface_energy_J_per_m2": 0.95, "rough_electron_barriers_at_the_semiconductors_upper_and_lower_faces_from_the_field_in_its_middle_eV": [1.59, 1.24], "k_mesh": [4, 4, 1], "largest_force_eV_per_angstrom": 0.092, "relaxation_settled": true, "thickest_mixed_layer_angstrom": 0.0, "contact_atoms": 72, "contact_atoms_over_3.6_angstrom_from_the_semiconductors": 54, "structure_from_the_learned_potential": {"lattice_angstrom": [[4.002, 5.66, 0.0], [-8.005, 5.66, 0.0], [1.42, 1.935, 47.181]], "species": ["Si", "Si", "Si", "Si", "Si", "Si", "Si", "Si", "Ti", "Ti", "Ti", "Ti", "Ti", "Ti", "Ti", "Ti", "Be", "Be", "Te", "Te", "Te", "Te", "Te", "Te", "Te", "Te", "Be", "Be", "Be", "Be", "Be", "Be", "Te", "Te", "Te", "Te", "Te", "Te", "Be", "Be", "Be", "Te", "Te", "Te", "Be", "Be", "Be", "Te", "Te", "Te", "Be", "Be", "Be", "Te", "Te", "Te", "Be", "Be", "Be", "Te", "Te", "Te", "Be", "Be", "Be", "Te", "Te", "Te", "Be", "Be", "Be", "Te", "Te", "Te", "Be", "Be", "Be", "Te", "Te", "Te", "Be", "Be", "Be", "Be", "Te", "Be", "Te", "Te", "Be", "Be", "Be", "Be", "Te", "Te", "Te", "Te", "Te", "Te", "Te", "Ti", "Ti", "Ti", "Ti", "Ti", "Ti", "Ti", "Ti", "Si", "Si", "Si", "Si", "Si", "Si", "Si", "Si", "Ti", "Ti", "Ti", "Ti", "Ti", "Ti", "Ti", "Ti", "Si", "Si", "Si", "Si", "Si", "Si", "Si", "Si", "Ti", "Ti", "Ti", "Ti", "Ti", "Ti", "Ti", "Ti", "Si", "Si", "Si", "Si", "Si", "Si", "Si", "Si", "Ti", "Ti", "Ti", "Ti", "Ti", "Ti", "Ti", "Ti"], "cartesian_positions_angstrom": [[-1.175, 4.875, -18.039], [-3.176, 2.046, -18.04], [-7.216, 4.902, -17.966], [-5.214, 7.734, -17.966], [-2.994, 8.284, -17.463], [-0.964, 2.603, -17.45], [-5.002, 5.458, -17.412], [1.021, 5.445, -17.413], [-3.084, 4.102, -16.586], [-1.095, 6.943, -16.585], [0.937, 1.26, -16.39], [2.926, 4.1, -16.368], [-4.065, 6.967, -15.659], [-6.11, 4.073, -15.66], [-0.104, 4.066, -15.633], [-2.056, 1.306, -15.63], [1.961, 2.717, -14.581], [-0.096, -0.191, -14.575], [-2.112, 5.521, -14.414], [-4.095, 2.714, -14.41], [1.505, 5.098, -13.721], [-3.744, 8.813, -13.645], [-0.08, 1.978, -13.642], [-5.992, 7.168, -10.148], [-1.993, 7.164, -10.168], [2.0, 7.168, -10.134], [-3.992, 6.054, -9.518], [0.006, 0.397, -9.522], [-0.002, 6.047, -9.523], [-5.998, 8.465, -8.054], [-1.996, 8.46, -8.066], [-1.998, 2.807, -8.048], [-3.997, 4.23, -8.002], [-3.996, 9.891, -8.006], [0.004, 4.229, -8.0], [-2.001, 7.075, -6.004], [-6.004, 7.075, -6.004], [-2.001, 1.415, -6.004], [-4.002, 5.66, -6.004], [-8.005, 5.66, -6.004], [0.0, 5.66, -6.004], [-4.002, 4.245, -4.002], [-4.002, 9.905, -4.002], [0.0, 4.245, -4.002], [-2.001, 8.49, -4.002], [-6.004, 8.49, -4.002], [-2.001, 2.83, -4.002], [-2.001, 7.075, -2.001], [-6.004, 7.075, -2.001], [-2.001, 1.415, -2.001], [-4.002, 5.66, -2.001], [-8.005, 5.66, -2.001], [0.0, 5.66, -2.001], [-4.002, 4.245, 0.0], [-4.002, 9.905, 0.0], [0.0, 4.245, 0.0], [-2.001, 8.49, 0.0], [-6.004, 8.49, 0.0], [-2.001, 2.83, 0.0], [-2.001, 7.075, 2.001], [-6.004, 7.075, 2.001], [-2.001, 1.415, 2.001], [-4.002, 5.66, 2.001], [-8.005, 5.66, 2.001], [0.0, 5.66, 2.001], [-4.002, 4.245, 4.002], [-4.002, 9.905, 4.002], [0.0, 4.245, 4.002], [-2.001, 8.49, 4.002], [-6.004, 8.49, 4.002], [-2.001, 2.83, 4.002], [-2.001, 7.075, 6.004], [-6.004, 7.075, 6.004], [-2.001, 1.415, 6.004], [-4.002, 5.66, 6.004], [-8.005, 5.66, 6.004], [0.0, 5.66, 6.004], [-0.004, 4.254, 8.009], [-4.004, 4.255, 8.018], [-4.005, 9.919, 8.026], [-2.005, 2.835, 7.987], [-2.007, 8.498, 7.992], [-6.006, 8.494, 7.993], [-0.015, 5.656, 10.052], [1.992, 7.068, 9.993], [-4.005, 5.647, 10.078], [-6.006, 7.072, 10.008], [-2.013, 7.085, 10.01], [-4.01, 11.307, 10.093], [-2.021, 3.228, 11.512], [2.002, 3.235, 11.534], [-2.018, 8.902, 11.552], [-0.015, 4.342, 12.116], [-4.004, 4.346, 12.168], [-4.017, 10.022, 12.198], [-5.51, 6.64, 15.58], [-1.821, 8.268, 15.604], [-1.653, 1.78, 15.962], [0.34, 4.623, 15.999], [-3.684, 3.187, 17.223], [-1.67, 6.063, 17.223], [-7.606, 6.054, 17.237], [-5.671, 8.804, 17.24], [1.338, 6.043, 18.146], [-0.646, 3.186, 18.148], [-2.672, 8.868, 18.168], [-4.677, 6.04, 18.175], [-4.577, 10.219, 18.989], [-2.564, 4.548, 18.994], [-0.558, 7.373, 19.036], [-6.58, 7.389, 19.075], [-4.771, 3.983, 19.578], [-2.769, 6.819, 19.58], [1.242, 3.992, 19.625], [-0.768, 1.146, 19.628], [-2.683, 2.514, 20.533], [-6.686, 5.326, 20.53], [-0.687, 5.336, 20.532], [-4.673, 8.177, 20.53], [-3.69, 5.344, 21.458], [0.313, 2.514, 21.484], [-1.688, 8.173, 21.461], [2.317, 5.341, 21.493], [-1.777, 3.992, 22.402], [-5.773, 6.818, 22.397], [0.227, 6.82, 22.4], [-3.773, 9.649, 22.404], [-5.578, 4.559, 22.987], [-1.582, 1.733, 22.999], [-3.579, 7.388, 22.988], [0.418, 4.562, 22.998], [-3.668, 3.206, 23.917], [-7.667, 6.036, 23.916], [-1.666, 6.037, 23.917], [-5.668, 8.864, 23.916], [-4.669, 6.036, 24.859], [-0.664, 3.207, 24.863], [-2.666, 8.868, 24.859], [1.336, 6.036, 24.862], [-2.584, 4.564, 25.78], [-6.58, 7.392, 25.782], [-0.582, 7.395, 25.78], [-4.58, 10.22, 25.781], [-4.777, 3.994, 26.378], [-0.769, 1.159, 26.374], [-2.778, 6.825, 26.373], [1.233, 3.989, 26.38], [-2.683, 2.512, 27.291], [-6.694, 5.347, 27.306], [-0.685, 5.344, 27.285], [-4.691, 8.177, 27.309], [-3.689, 5.352, 28.242], [0.317, 2.503, 28.237], [-1.695, 8.172, 28.242], [2.327, 5.346, 28.238]]}, "structure_relaxed_in_r2scan": {"lattice_angstrom": [[4.002, 5.66, 0.0], [-8.005, 5.66, 0.0], [1.424, 1.928, 47.18]], "species": ["Si", "Si", "Si", "Si", "Si", "Si", "Si", "Si", "Ti", "Ti", "Ti", "Ti", "Ti", "Ti", "Ti", "Ti", "Be", "Be", "Te", "Te", "Te", "Te", "Te", "Te", "Te", "Te", "Be", "Be", "Be", "Be", "Be", "Be", "Te", "Te", "Te", "Te", "Te", "Te", "Be", "Be", "Be", "Te", "Te", "Te", "Be", "Be", "Be", "Te", "Te", "Te", "Be", "Be", "Be", "Te", "Te", "Te", "Be", "Be", "Be", "Te", "Te", "Te", "Be", "Be", "Be", "Te", "Te", "Te", "Be", "Be", "Be", "Te", "Te", "Te", "Be", "Be", "Be", "Te", "Te", "Te", "Be", "Be", "Be", "Be", "Te", "Be", "Te", "Te", "Be", "Be", "Be", "Be", "Te", "Te", "Te", "Te", "Te", "Te", "Te", "Ti", "Ti", "Ti", "Ti", "Ti", "Ti", "Ti", "Ti", "Si", "Si", "Si", "Si", "Si", "Si", "Si", "Si", "Ti", "Ti", "Ti", "Ti", "Ti", "Ti", "Ti", "Ti", "Si", "Si", "Si", "Si", "Si", "Si", "Si", "Si", "Ti", "Ti", "Ti", "Ti", "Ti", "Ti", "Ti", "Ti", "Si", "Si", "Si", "Si", "Si", "Si", "Si", "Si", "Ti", "Ti", "Ti", "Ti", "Ti", "Ti", "Ti", "Ti"], "cartesian_positions_angstrom": [[-1.184, 4.882, -18.063], [-3.184, 2.05, -18.062], [-7.221, 4.91, -17.974], [-5.224, 7.736, -17.976], [-3.004, 8.291, -17.474], [-0.982, 2.616, -17.472], [-5.001, 5.459, -17.422], [1.014, 5.45, -17.456], [-3.09, 4.107, -16.568], [-1.114, 6.955, -16.586], [0.911, 1.278, -16.407], [2.91, 4.11, -16.394], [-4.082, 6.964, -15.665], [-6.111, 4.089, -15.666], [-0.081, 4.063, -15.666], [-2.047, 1.284, -15.663], [1.959, 2.698, -14.561], [-0.081, -0.184, -14.559], [-2.104, 5.52, -14.419], [-4.093, 2.704, -14.417], [1.547, 5.069, -13.736], [-3.72, 8.803, -13.638], [-0.111, 1.999, -13.639], [-5.994, 7.156, -10.134], [-1.993, 7.154, -10.146], [1.999, 7.164, -10.119], [-3.994, 6.035, -9.523], [0.004, 0.378, -9.525], [0.003, 6.031, -9.521], [-5.998, 8.462, -8.048], [-1.998, 8.462, -8.055], [-2.0, 2.808, -8.039], [-4.0, 4.222, -7.993], [-3.999, 9.882, -7.997], [0.005, 4.22, -7.992], [-2.001, 7.075, -6.004], [-6.004, 7.075, -6.004], [-2.001, 1.415, -6.004], [-4.002, 5.66, -6.004], [-8.005, 5.66, -6.004], [0.0, 5.66, -6.004], [-4.002, 4.245, -4.002], [-4.002, 9.905, -4.002], [0.0, 4.245, -4.002], [-2.001, 8.49, -4.002], [-6.004, 8.49, -4.002], [-2.001, 2.83, -4.002], [-2.001, 7.075, -2.001], [-6.004, 7.075, -2.001], [-2.001, 1.415, -2.001], [-4.002, 5.66, -2.001], [-8.005, 5.66, -2.001], [0.0, 5.66, -2.001], [-4.002, 4.245, 0.0], [-4.002, 9.905, 0.0], [0.0, 4.245, 0.0], [-2.001, 8.49, 0.0], [-6.004, 8.49, 0.0], [-2.001, 2.83, 0.0], [-2.001, 7.075, 2.001], [-6.004, 7.075, 2.001], [-2.001, 1.415, 2.001], [-4.002, 5.66, 2.001], [-8.005, 5.66, 2.001], [0.0, 5.66, 2.001], [-4.002, 4.245, 4.002], [-4.002, 9.905, 4.002], [0.0, 4.245, 4.002], [-2.001, 8.49, 4.002], [-6.004, 8.49, 4.002], [-2.001, 2.83, 4.002], [-2.001, 7.075, 6.004], [-6.004, 7.075, 6.004], [-2.001, 1.415, 6.004], [-4.002, 5.66, 6.004], [-8.005, 5.66, 6.004], [0.0, 5.66, 6.004], [-0.004, 4.256, 8.006], [-4.002, 4.258, 8.015], [-4.005, 9.918, 8.02], [-2.005, 2.835, 7.988], [-2.005, 8.498, 7.993], [-6.007, 8.493, 7.994], [-0.012, 5.659, 10.04], [1.997, 7.062, 9.985], [-3.999, 5.651, 10.066], [-6.005, 7.063, 9.999], [-2.008, 7.083, 10.003], [-4.008, 11.305, 10.078], [-2.016, 3.215, 11.514], [2.003, 3.215, 11.537], [-2.009, 8.882, 11.572], [-0.011, 4.34, 12.1], [-3.997, 4.349, 12.146], [-4.016, 10.013, 12.174], [-5.504, 6.64, 15.587], [-1.814, 8.248, 15.575], [-1.655, 1.782, 15.974], [0.346, 4.619, 16.008], [-3.711, 3.164, 17.235], [-1.648, 6.086, 17.237], [-7.601, 6.081, 17.254], [-5.691, 8.791, 17.262], [1.333, 6.046, 18.159], [-0.655, 3.194, 18.162], [-2.656, 8.863, 18.171], [-4.685, 6.039, 18.206], [-4.578, 10.22, 18.98], [-2.575, 4.554, 18.981], [-0.561, 7.374, 19.062], [-6.59, 7.395, 19.099], [-4.759, 3.977, 19.603], [-2.763, 6.808, 19.6], [1.249, 3.99, 19.656], [-0.765, 1.139, 19.657], [-2.676, 2.517, 20.534], [-6.684, 5.318, 20.52], [-0.689, 5.33, 20.533], [-4.667, 8.178, 20.521], [-3.688, 5.341, 21.47], [0.316, 2.512, 21.522], [-1.69, 8.176, 21.48], [2.32, 5.34, 21.52], [-1.776, 3.991, 22.407], [-5.771, 6.816, 22.393], [0.224, 6.822, 22.398], [-3.77, 9.646, 22.401], [-5.58, 4.56, 22.982], [-1.59, 1.734, 23.005], [-3.582, 7.388, 22.982], [0.414, 4.568, 23.005], [-3.675, 3.208, 23.908], [-7.669, 6.038, 23.894], [-1.67, 6.041, 23.909], [-5.672, 8.865, 23.896], [-4.669, 6.035, 24.857], [-0.669, 3.208, 24.872], [-2.668, 8.868, 24.856], [1.332, 6.038, 24.876], [-2.592, 4.566, 25.77], [-6.575, 7.386, 25.774], [-0.588, 7.398, 25.773], [-4.577, 10.215, 25.775], [-4.781, 3.994, 26.37], [-0.764, 1.154, 26.358], [-2.781, 6.824, 26.366], [1.236, 3.983, 26.362], [-2.678, 2.507, 27.252], [-6.693, 5.346, 27.291], [-0.678, 5.336, 27.252], [-4.691, 8.174, 27.296], [-3.691, 5.351, 28.232], [0.324, 2.5, 28.225], [-1.698, 8.175, 28.232], [2.328, 5.339, 28.221]]}}], "notes_on_the_results": {"notes": ["in cell 1 the two interfaces together are rich in the semiconductor's anions, as the search could choose among a face's endings and add atoms; a real contact with fewer to draw on could have another barrier", "the search could add or remove atoms at the chemical potentials given, as if from a reservoir, and the interface energy includes what that gained; had the two crystals been their only source, with pure elements left over, the same cells would give 2.09 J/m², or less if those elements reacted in turn"]}, "run_times": ["structure search with the learned potential PET-MAD, 4 runs (144 to 184 atoms): 453 to 697 s each on 16 vCPUs (AMD EPYC, Intel Xeon).", "r²SCAN relaxation in our DFT code (155 atoms): 545 s on 16 vCPUs (Intel Xeon).", "r²SCAN single point in our DFT code (155 atoms): 2,370 s on 16 vCPUs (Intel Xeon)."]}